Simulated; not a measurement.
{"material": "amorphous SiO₂/largely crystalline HfO₂ with an oxide layer of 75% Nd and 25% Sr", "family": "dipole layers between amorphous silica and largely crystalline hafnia", "design": {"dopant": "Nd", "codopant": "Sr", "share": 25}, "added_cations_1e14_per_cm2": {"Nd": 5.44, "Sr": 1.81}, "method": "Learned potentials made this structure. NEP89 quenched the two films, and PET-MAD relaxed them, and then, with every mass set to 25 u, melted the middle of the stack at 5000 K, held it at 3200 K for 4.5 ps, cooled it to 1400 K in 9 ps and then to 100 K, and relaxed it. r²SCAN in our DFT code at 500 eV (PAW, Γ point, dipole correction) then relaxed it for up to 12 steps, towards 0.12 eV/Å. Atoms tagged 0 stayed where the potentials put them, and those tagged 2 moved as one body. The undoped stacks' and crystalline oxides' values were calculated beforehand in our DFT code, with the same PAW files. A threshold shift is the vacuum step of a blank, which is the same stack with a layer of HfO₂, less this stack's. The learned potential is poor for open 4f shells, so it melted La in place of Nd, and only the DFT relaxation tells the two apart. There Nd is trivalent, with its 4f electrons held in the core, so their levels are left out of the gap.", "check_against_measurements": "This method missed its check: for six elements, differences between mean shifts were 0.32 V off, where 0.25 was allowed and predicting no change gives 0.44. That supports a large change's direction, and not its size. The other quantities are unchecked. No measured shift was compared for Nd. Measured with Sr alone, in other stacks: the most negative of five caps of unknown dose (Kirsch et al., Applied Physics Letters, 2008), whose shifts were 0.25 to 0.6 V in size (Sivasubramani et al., VLSI Symposium 2007).", "limits": "There is no silicon channel, gate metal or fixed charge, and the layer was put at the interface by hand. The potentials have no explicit long-range electrostatics. PET-MAD's energies favour large dipoles more than r²SCAN's do, so it probably exaggerates differences between layers. The slab's free faces can set its gap. The melt's height is fixed by an assumed volume for each oxide, which the added thickness mostly repeats.", "note": "This is one small glass. Its step scatters from glass to glass by 0.6 to 1.2 V, depending on the layer, so only the mean of many is a prediction. A state's shares are as our DFT code divides it among the atoms, and another division would give other shares.", "caution": "Some of these results are doubtful; see the notes after them.", "zero_of_the_shifts": "The blank only adds HfO₂ to HfO₂, which should shift nothing, yet its vacuum step lies 0.26 ± 0.05 V from that of the stack with no layer, for an unknown cause. So the zero of these shifts is unsure by about that much, and those from the blank were mostly more negative than the measured ones.", "threshold_shift_of_all_cells_V": {"mean": -0.916, "standard_error": 0.079, "cells": 127, "mean_from_the_stack_with_no_layer": -0.652}, "r2SCAN": {"vacuum_step_hafnia_less_silica_eV": 0.507, "slab_gap_eV": 3.367, "highest_filled_state_shares": {"O": 0.95, "Si": 0.0, "Hf": 0.04, "Nd": 0.01, "Sr": 0.0}, "lowest_empty_state_shares": {"O": 0.66, "Si": 0.31, "Hf": 0.0, "Nd": 0.03, "Sr": 0.0}, "threshold_shift_V": -2.066, "largest_force_left_eV_per_angstrom": 1.322, "dopants": {"Nd": {"effective_coordination_number": 5.14, "oxygen_bond_angstrom": 2.354, "share_of_its_oxygens_on_Si": 0.43, "share_of_its_oxygens_on_Hf": 0.52}, "Sr": {"effective_coordination_number": 5.97, "oxygen_bond_angstrom": 2.557, "share_of_its_oxygens_on_Si": 0.33, "share_of_its_oxygens_on_Hf": 0.67}}, "Si_O_Si_bridges": 44, "oxygens_on_one_Si": 8, "O_O_bonds": 0}, "structure_from_the_learned_potentials": {"cell_angstrom": [10.5, 10.5, 29.0], "elements": "O O Si O O O O Si Si O O Si O O O Si O O Si Si Si O O Si O O O Si O O Si Si O O O O O Si Si O O O Si Si O O Si O O Si O O O O O O O O O Si O Si Si O O O O Si Si O O Si O Hf O Hf O Hf Hf O O Hf Hf O O O O Hf O O O O O O O Hf O Hf O Hf O Hf O O Hf O O Hf O O O Hf O Hf O O O O O Hf O O O Hf O O O O Hf Hf O Hf Hf Hf O O O Hf O O O O O Hf O O O Nd Nd O Sr Nd O Nd O Sr Nd O Nd O O O O", "tags": "0111010001010011100100100000110011000100101011101110101000011010111101111122111211212222112221121111121221112222222211111211121212211212222112221111111111111111111", "positions_angstrom": [[2.293, 9.936, 7.01], [7.724, 0.594, 9.986], [4.966, 7.985, 10.915], [4.39, 4.52, 13.71], [10.026, 10.475, 7.215], [1.421, 8.404, 11.573], [7.614, 9.796, 5.906], [3.198, 8.731, 6.416], [0.568, 2.601, 8.483], [3.938, 2.258, 12.206], [9.346, 1.275, 5.118], [3.841, 1.381, 10.839], [1.461, 1.271, 8.491], [9.196, 4.045, 5.25], [5.842, 3.976, 11.618], [6.337, 6.467, 9.582], [4.915, 6.41, 10.406], [6.15, 9.936, 8.062], [1.002, 10.329, 7.91], [7.37, 4.426, 11.473], [3.392, 6.002, 7.292], [3.493, 7.612, 7.568], [8.086, 5.065, 12.759], [0.441, 7.893, 5.615], [5.853, 1.203, 6.1], [0.282, 7.858, 7.257], [1.754, 5.787, 7.358], [6.083, 5.442, 6.557], [6.474, 8.093, 10.053], [5.172, 0.48, 10.457], [0.398, 6.431, 8.067], [9.341, 2.633, 6.039], [7.453, 5.514, 10.249], [3.644, 2.392, 9.59], [2.081, 8.043, 5.343], [0.166, 2.857, 6.941], [4.703, 9.292, 5.934], [3.089, 3.925, 9.512], [6.062, 10.117, 6.445], [10.09, 9.16, 5.034], [1.23, 4.052, 13.939], [6.029, 2.026, 8.561], [1.114, 5.612, 13.646], [9.2, 10.286, 5.81], [1.166, 9.429, 9.276], [1.487, 3.776, 9.142], [2.212, 9.362, 10.517], [9.614, 5.577, 7.472], [9.553, 0.928, 11.743], [4.336, 3.91, 12.254], [9.766, 2.294, 9.374], [6.267, 6.156, 8.0], [3.303, 4.455, 11.042], [4.55, 5.86, 6.091], [3.656, 8.678, 10.245], [10.116, 6.56, 5.104], [7.469, 5.895, 5.784], [5.995, 3.833, 6.561], [8.076, 2.392, 7.019], [6.255, 0.585, 9.241], [2.571, 0.362, 11.09], [9.087, 5.544, 5.895], [8.837, 1.731, 10.561], [3.85, 4.76, 8.262], [0.889, 5.88, 12.035], [9.44, 7.717, 11.525], [5.297, 8.424, 12.415], [0.38, 7.14, 11.174], [6.465, 2.39, 7.043], [8.132, 3.058, 11.115], [0.493, 6.643, 9.629], [8.572, 5.611, 14.236], [6.298, 4.57, 20.34], [7.986, 0.585, 19.809], [4.576, 0.522, 21.956], [8.068, 1.784, 23.535], [7.919, 4.609, 18.248], [2.841, 8.884, 18.436], [0.87, 1.09, 19.69], [6.314, 2.935, 23.964], [0.049, 1.692, 15.503], [6.298, 3.405, 18.595], [9.814, 4.37, 22.433], [4.647, 10.186, 18.189], [4.576, 5.772, 21.951], [9.821, 0.494, 23.91], [1.065, 0.527, 21.952], [4.57, 7.032, 23.532], [1.116, 2.028, 17.858], [4.594, 2.231, 18.385], [9.824, 8.185, 23.962], [8.072, 8.5, 22.149], [4.573, 8.499, 22.144], [6.27, 9.787, 20.32], [9.77, 4.598, 20.357], [4.569, 1.784, 23.535], [7.522, 10.195, 18.041], [4.703, 5.869, 19.846], [8.131, 7.664, 18.247], [5.088, 1.094, 16.65], [4.976, 4.884, 18.076], [1.066, 1.785, 23.534], [1.381, 7.529, 18.727], [1.065, 3.251, 22.143], [1.068, 7.035, 23.529], [2.822, 5.013, 20.132], [6.42, 7.045, 20.006], [10.045, 8.535, 18.576], [6.325, 0.494, 23.907], [4.568, 3.246, 22.14], [2.818, 5.742, 23.895], [9.821, 9.622, 22.436], [8.064, 5.778, 21.952], [2.817, 4.365, 22.43], [8.066, 3.25, 22.145], [1.06, 5.775, 21.949], [0.696, 4.863, 17.996], [2.955, 9.836, 20.245], [8.464, 4.392, 15.274], [6.206, 8.529, 18.629], [9.818, 7.071, 19.988], [2.818, 8.182, 23.961], [2.661, 1.922, 20.064], [4.406, 0.907, 19.921], [1.096, 10.119, 18.288], [6.319, 5.742, 23.908], [9.766, 9.87, 20.164], [6.318, 8.184, 23.966], [1.562, 0.642, 16.358], [6.324, 9.617, 22.438], [8.076, 0.527, 21.954], [0.868, 5.721, 19.758], [8.143, 5.939, 19.775], [6.317, 4.369, 22.435], [6.462, 2.587, 16.683], [9.816, 2.936, 23.962], [2.818, 0.493, 23.903], [8.07, 7.032, 23.536], [2.817, 2.934, 23.96], [2.712, 9.235, 16.421], [4.249, 7.578, 18.922], [1.071, 8.502, 22.138], [9.815, 5.743, 23.905], [2.822, 9.618, 22.436], [7.539, 6.788, 14.66], [2.103, 6.754, 14.252], [5.661, 10.288, 15.252], [9.678, 3.353, 17.113], [0.728, 1.892, 13.352], [9.474, 1.858, 19.343], [2.797, 3.664, 17.831], [0.524, 8.556, 14.414], [10.086, 8.814, 16.541], [4.336, 8.483, 14.87], [6.46, 1.879, 19.943], [6.0, 4.892, 15.549], [7.806, 8.914, 15.852], [3.275, 1.666, 16.108], [7.934, 9.271, 11.963], [10.114, 6.18, 14.218], [8.898, 9.43, 13.907], [1.674, 0.045, 14.314], [5.705, 7.946, 16.645]]}, "structure_after_r2SCAN": {"cell_angstrom": [10.5, 10.5, 29.0], "elements": "O O Si O O O O Si Si O O Si O O O Si O O Si Si Si O O Si O O O Si O O Si Si O O O O O Si Si O O O Si Si O O Si O O Si O O O O O O O O O Si O Si Si O O O O Si Si O O Si O Hf O Hf O Hf Hf O O Hf Hf O O O O Hf O O O O O O O Hf O Hf O Hf O Hf O O Hf O O Hf O O O Hf O Hf O O O O O Hf O O O Hf O O O O Hf Hf O Hf Hf Hf O O O Hf O O O O O Hf O O O Nd Nd O Sr Nd O Nd O Sr Nd O Nd O O O O", "tags": "0111010001010011100100100000110011000100101011101110101000011010111101111122111211212222112221121111121221112222222211111211121212211212222112221111111111111111111", "positions_angstrom": [[2.293, 9.936, 7.01], [7.766, 0.499, 9.78], [4.801, 7.879, 10.842], [4.082, 4.613, 13.65], [10.026, 10.475, 7.215], [1.747, 8.114, 11.419], [7.614, 9.796, 5.906], [3.198, 8.731, 6.416], [0.568, 2.601, 8.483], [3.831, 2.25, 12.211], [9.346, 1.275, 5.118], [3.827, 1.357, 10.86], [1.461, 1.271, 8.491], [9.196, 4.045, 5.25], [5.674, 3.984, 11.661], [6.246, 6.418, 9.582], [4.735, 6.365, 10.19], [6.15, 9.936, 8.062], [1.002, 10.329, 7.91], [7.203, 4.261, 11.382], [3.392, 6.002, 7.292], [3.493, 7.612, 7.568], [8.126, 4.758, 12.567], [0.441, 7.893, 5.615], [5.853, 1.203, 6.1], [0.282, 7.858, 7.257], [1.754, 5.787, 7.358], [6.083, 5.442, 6.557], [6.443, 7.994, 10.214], [5.215, 0.514, 10.503], [0.398, 6.431, 8.067], [9.341, 2.633, 6.039], [7.304, 5.394, 10.206], [3.625, 2.357, 9.59], [2.081, 8.043, 5.343], [0.166, 2.857, 6.941], [4.703, 9.292, 5.934], [3.077, 3.897, 9.486], [6.062, 10.117, 6.445], [10.09, 9.16, 5.034], [1.177, 3.752, 13.951], [6.029, 2.026, 8.561], [0.89, 5.278, 13.638], [9.2, 10.286, 5.81], [1.134, 9.419, 9.278], [1.488, 3.775, 9.099], [2.29, 9.286, 10.424], [9.614, 5.577, 7.472], [9.499, 0.88, 11.57], [4.159, 3.917, 12.256], [9.749, 2.36, 9.359], [6.267, 6.156, 8.0], [3.203, 4.448, 10.998], [4.55, 5.86, 6.091], [3.756, 8.775, 9.96], [10.116, 6.56, 5.104], [7.469, 5.895, 5.784], [5.995, 3.833, 6.561], [8.076, 2.392, 7.019], [6.224, 0.583, 9.229], [2.594, 0.273, 11.08], [9.087, 5.544, 5.895], [8.754, 1.697, 10.421], [3.85, 4.76, 8.262], [0.847, 5.608, 12.01], [9.746, 7.698, 11.79], [4.693, 8.084, 12.412], [0.554, 6.971, 11.22], [6.465, 2.39, 7.043], [7.78, 2.855, 10.87], [0.423, 6.593, 9.634], [8.271, 5.184, 14.134], [5.19, 4.062, 19.873], [6.92, 0.094, 19.365], [3.488, 0.007, 21.486], [6.98, 1.269, 23.065], [6.81, 4.111, 17.777], [1.762, 8.37, 18.024], [-0.114, 0.638, 19.317], [5.226, 2.42, 23.494], [-0.695, 1.478, 15.133], [5.153, 2.902, 18.138], [8.726, 3.854, 21.962], [3.602, 9.728, 17.712], [3.488, 5.257, 21.48], [8.733, -0.022, 23.439], [-0.023, 0.012, 21.481], [3.482, 6.516, 23.062], [0.273, 1.617, 17.544], [3.4, 1.82, 17.9], [8.736, 7.67, 23.492], [6.984, 7.985, 21.679], [3.485, 7.984, 21.673], [5.237, 9.262, 19.842], [8.711, 4.066, 19.834], [3.481, 1.269, 23.065], [6.562, 9.631, 17.608], [3.608, 5.374, 19.368], [7.079, 7.103, 17.808], [4.03, 0.662, 16.208], [3.915, 4.445, 17.587], [-0.022, 1.269, 23.064], [0.29, 7.05, 18.294], [-0.023, 2.736, 21.672], [-0.02, 6.52, 23.059], [1.746, 4.568, 19.683], [5.338, 6.54, 19.54], [8.93, 8.06, 18.223], [5.237, -0.022, 23.436], [3.48, 2.731, 21.67], [1.73, 5.227, 23.424], [8.733, 9.106, 21.965], [6.976, 5.262, 21.482], [1.729, 3.85, 21.96], [6.978, 2.735, 21.674], [-0.028, 5.26, 21.479], [-0.29, 4.412, 17.482], [1.903, 9.338, 19.796], [7.857, 3.978, 15.072], [5.179, 8.018, 18.173], [8.747, 6.553, 19.575], [1.73, 7.667, 23.49], [1.643, 1.414, 19.836], [3.333, 0.446, 19.461], [0.047, 9.672, 17.941], [5.231, 5.227, 23.438], [8.653, 9.36, 19.77], [5.23, 7.668, 23.495], [0.546, 0.201, 16.081], [5.236, 9.102, 21.968], [6.988, 0.011, 21.483], [-0.179, 5.215, 19.275], [7.065, 5.433, 19.321], [5.229, 3.854, 21.964], [5.493, 2.037, 16.325], [8.728, 2.421, 23.492], [1.73, -0.022, 23.432], [6.982, 6.517, 23.066], [1.729, 2.418, 23.49], [1.625, 8.788, 16.048], [3.215, 7.078, 18.368], [-0.017, 7.986, 21.668], [8.727, 5.228, 23.434], [1.734, 9.102, 21.965], [7.393, 6.486, 14.475], [1.664, 6.527, 14.302], [4.73, 9.871, 14.92], [8.732, 2.831, 16.93], [0.559, 1.584, 13.274], [8.433, 1.33, 18.866], [1.798, 3.413, 16.762], [-0.39, 8.048, 14.36], [9.009, 8.532, 16.234], [3.378, 8.025, 14.474], [5.349, 1.354, 19.447], [5.575, 4.995, 15.611], [6.802, 8.641, 15.397], [2.226, 1.193, 15.498], [8.17, 9.265, 11.53], [9.853, 5.61, 14.211], [8.114, 9.234, 13.647], [0.697, -0.5, 13.994], [4.859, 7.377, 16.103]]}, "notes_on_the_results": {"known_limit": "Where our DFT code holds a lanthanide's 4f shell in the core, it uses pslibrary's PAW files with an added f projector. That projector was set by agreement with VASP, so a repeat in VASP isn't wholly independent. "}, "run_times": ["melt and quench of 2 cells with the learned potential PET-MAD, 64 runs (163 atoms): 2,033 to 6,012 s each on 4 vCPUs (AMD EPYC, Intel Xeon).", "r²SCAN relaxation in our DFT code, 127 runs (163 atoms): 137 to 803 s each on 16 vCPUs (AMD EPYC, Intel Xeon).", "HSE06 single point in our DFT code, 4 runs (163 atoms): 498 to 912 s each on 16 vCPUs (AMD EPYC, Intel Xeon)."]}